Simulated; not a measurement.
{"formula": "Sr2Mg6Al3", "space_group": "P-62m", "property": "optical response and colour of a metal", "method": {"name": "r²SCAN", "program": "dft", "known_error": "In our tests on 21 metals, its reflectance near 633 nm missed the measured one by 4 percentage points in the median, but by 19 to 28 in copper, TiN and AuAl₂, and in an earlier test by 38 in VN."}, "notes": ["The spectrum is that of independent particles, without local fields or spin–orbit coupling. The free electrons' damping isn't calculated, but taken as 0.1 eV. The transitions between bands are smeared by 0.1 eV, and their lifetimes, which would smooth peaks and dips, are left out.", "A reflectance is a flat surface's at normal incidence, and the colour is that of its mirror reflection in daylight. They and ε are means over polarisations. The film is free-standing and has that mean ε, and the sunlight is AM1.5G. The sphere is far smaller than the wavelength, and a value for a range is a mean over photon energy. The dip is the lowest clear local minimum from 390 to 750 nm, and its place is only rough.", "The lowest plasmon is taken as the first energy at which ε₁ rises through zero with an ε₂ under 2, or under 5 if that zero is sharp. The strongest peak of energy loss can lie far higher. Over 8 eV ε₁ often grazes zero, so the plasmon can be many eV wide, and another zero could have counted. Its energy hasn't been tested against measurement."], "structure": {"cell": {"a": 8.553, "c": 4.704}, "sites": [["Sr", "2c", "1/3", "2/3", 0], ["Mg", "3f", 0.2049, 0, 0], ["Mg", "3g", 0.7186, 0, 0.5], ["Al", "3g", 0.3807, 0, 0.5]], "relaxed_in": "r²SCAN", "starting_structure": "a calculated one from the Alexandria database"}, "values": {"unscreened_plasma_energy_of_free_electrons_eV": 3.64, "least_unscreened_plasma_energy_over_polarisations_eV": 2.82, "polarisation_of_plasmon_and_onset": "along c", "lowest_plasmon_eV": 11.02, "interband_onset_eV": null, "reflectance_percent": {"450 nm": 61, "550 nm": 57, "633 nm": 59, "650 nm": 60}, "permittivity_at_633_nm": {"ε1": -6.3, "ε2": 15}, "dip_in_reflectance": {"wavelength_nm": 580, "reflectance_percent": 55}, "interband_ε2": {"0.5 eV": 111, "0.75 eV": 56, "1 eV": 29, "1.25 eV": 28, "1.5 eV": 19, "2 eV": 14, "3 eV": 9.7, "5 eV": 2.1}, "plasmonic_quality_−ε1/ε2_at_633_nm": 0.43, "colour_CIELAB": {"L*": 81, "a*": 0, "b*": -4, "C*": 4}, "sunlight_absorbed_by_an_opaque_piece_percent": 33, "daylight_through_a_10_nm_film_percent": 27, "width_of_hyperbolic_range_eV": 0.0, "absorption_of_a_small_sphere_in_water_um2_per_um3": {"400 to 700 nm": 18, "700 to 1350 nm": 5.7}, "mean_interband_ε2_from_800_to_2500_nm": 43}, "ground_state": {"method": "r²SCAN", "program": "dft", "energy_above_hull_meV_per_atom": 101, "magnetic_order": "none"}, "notes_on_the_results": {"notes": ["The free electrons' plasma energy is 3.64 eV (2.8 across c and 4.9 along c). The plasmon is given for light polarised along c, where the crystal conducts best. That polarisation's ε₁ first rises through zero at 1.79 eV, but with an ε₂ of 13 that is too damped to count as a plasmon. The lowest zero that is sharp, or has little loss, is the plasmon at 11.02 eV.", "For light polarised along c, the ε₂ of the transitions between bands is already over 1 at 0.3 eV, the lowest energy that is looked at, so no onset is given. A clear window, in which it stays under 1 just above the plasmon, is looked for only where the plasmon lies under 5 eV.", "The absorption of a small sphere of it in water has no strong, clear peak between 0.5 and 5 eV, but rises to 253 μm² per μm³ by 5 eV. The sphere's plasmon needs ε₁ near −3.5 and a small ε₂.", "From 0.3 eV, the lowest energy that is looked at, to 0.51 eV, ε₁ is negative for one polarisation and positive for another. But to count as hyperbolic it has to be larger in size than ε₂ in both, and no such range is 0.05 eV wide. Within that stretch it comes nearest at 0.36 eV, where ε is 33 + 123i across c and −171 + 151i along c."]}, "run_times": {"this_property": ["r²SCAN single point with independent-particle optics (11 atoms, 225 k-points, 139 bands, k·p interpolation between the k-points): 81 s on 4 vCPUs (AMD EPYC)."]}}